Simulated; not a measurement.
{"formula": "BaMgIrIn2", "space_group": "P4/mmm", "property": "magnetic ground state among collinear orders", "method": {"name": "r²SCAN", "program": "dft", "known_error": "On metals with no moment on V to Ni or in an f shell in our tests, it told rightly whether a magnet has a net moment or is an antiferromagnet in 4 of 7, gave moments to 7 of 18 that have no magnetic order, and made weak magnets' moments several times too large. Its competing phases and elements may have used any of our builds. Put on one zero, their energies agreed within 0.13 meV per atom in nine of ten, but about one magnetic run in fifty ended in another state."}, "notes": ["The moments are spins alone, and a site's is that within a sphere whose radius is about 0.4 of its atom's shortest bond.", "The values with spin–orbit coupling rest on a further run, with no atom moved and the spins started along c. All the others leave it out."], "caution": "Some of these results are doubtful; see the notes after them.", "values": {"magnetic_order": "ferromagnetic", "kind_of_order_is_decided_in_this_method": true, "net_moment_μB_per_formula_unit": 0.66, "magnetisation_T": 0.056, "site_moments_μB": {"Ba": 0.12, "Ir": 0.16}, "spin_polarisation_at_fermi_level_percent": -15, "with_spin_orbit": {"net_spin_moment_μB_per_formula_unit": 0.52}, "without_it_on_the_same_k_points": {"net_spin_moment_μB_per_formula_unit": 0.54}, "list_of_orders": [{"order": "parallel spins", "energy_meV_per_magnetic_atom": 0}, {"order": "no moments", "energy_meV_per_magnetic_atom": 16.7}]}, "structure": {"cell": {"a": 5.188, "c": 5.111}, "sites": [["Ba", "1a", 0, 0, 0], ["Mg", "1c", 0.5, 0.5, 0], ["Ir", "1d", 0.5, 0.5, 0.5], ["In", "2e", 0, 0.5, 0.5]], "relaxed_in": "r²SCAN", "starting_structure": "a calculated one from the Alexandria database"}, "ground_state": {"method": "r²SCAN", "program": "dft", "energy_above_hull_meV_per_atom": 93}, "notes_on_the_results": {"notes": ["By their coarse meshes of k-points, the list's energies can be several meV off.", "The polarisation is averaged over about 0.1 eV, and is negative since it favours the minority spin.", "DFT often gives a metal weak moments that the real one lacks, so this one's may not be real.", "This is the lowest state found from eight collinear starts. The list's distances and energies, per Ir, are from rougher runs with fewer k-points, on the structure relaxed from parallel spins. With the two compared states relaxed and with the full k-points, the best other state lies 11.8 meV per Ir higher. Most of the moment lies outside the spheres of the atoms that count as magnetic, so these energies aren't couplings between those atoms' spins."]}}